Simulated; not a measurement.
{"formula": "MnRhTiTe4", "space_group": "P1", "property": "magnetic ground state among collinear orders", "method": {"name": "r²SCAN", "program": "dft", "known_error": "On metals of V to Ni other than oxides and halides in our tests, it told rightly whether a magnet has a net moment or is an antiferromagnet in 82 of 96, made strong magnets' net moments 14% too large on average, and gave moments to 13 of 22 that have no magnetic order. Its competing phases and elements may have used any of our builds. Put on one zero, their energies agreed within 0.13 meV per atom in nine of ten, but about one magnetic run in fifty ended in another state."}, "notes": ["The moments are spins alone, and a site's is that within a sphere whose radius is about 0.4 of its atom's shortest bond.", "A label such as Mn1 counts that element's sites, in the structure's order.", "The values with spin–orbit coupling rest on a further run, with no atom moved and the spins started along c. All the others leave it out.", "The polarisation is averaged over about 0.1 eV.", "Moments that are too large can reverse the polarisation's sign, as they do in iron.", "In our tests r²SCAN made most magnetic metals' net moments too large, a few by over half. A weak moment can be several times too large, and even a large one may not be real."], "caution": "Some of these results are doubtful; see the notes after them.", "structure": {"cell": {"a": 6.717, "b": 7.525, "c": 7.854, "alpha": 74.72, "beta": 89.91, "gamma": 64.64}, "sites": [["Mn", "1a", 0, 0, 0], ["Mn", "1a", 0.0171, 0.9841, 0.5147], ["Rh", "1a", 0.7116, 0.5052, 0.3778], ["Rh", "1a", 0.7239, 0.5083, 0.8788], ["Ti", "1a", 0.3153, 0.4912, 0.15], ["Ti", "1a", 0.3147, 0.4931, 0.6123], ["Te", "1a", 0.0163, 0.2817, 0.1874], ["Te", "1a", 0.016, 0.2872, 0.6798], ["Te", "1a", 0.4749, 0.7666, 0.0625], ["Te", "1a", 0.48, 0.7642, 0.5645], ["Te", "1a", 0.5453, 0.24, 0.9443], ["Te", "1a", 0.5647, 0.2137, 0.4516], ["Te", "1a", 0.9735, 0.7163, 0.3236], ["Te", "1a", 0.9935, 0.7039, 0.8306]], "relaxed_in": "r²SCAN", "starting_structure": "a calculated one from the Open Quantum Materials Database"}, "values": {"magnetic_order": "ferrimagnetic", "kind_of_order_is_decided_in_this_method": false, "net_moment_μB_per_formula_unit": 0.74, "magnetisation_T": 0.05, "site_moments_μB": {"Mn1": 4.26, "Mn2": -4.18, "Rh1": 0.21, "Ti2": 0.53, "Ti1": 0.51}, "spin_polarisation_at_fermi_level_percent": 22, "with_spin_orbit": {"sizes_of_spin_moments_μB": {"Mn": 4.22, "Rh": {"from": 0.02, "to": 0.19}, "Ti": 0.53}, "net_spin_moment_μB_per_formula_unit": 0.71}, "without_it_on_the_same_k_points": {"sizes_of_spin_moments_μB": {"Mn": 4.22, "Rh": {"from": 0.02, "to": 0.19}, "Ti": 0.52}, "net_spin_moment_μB_per_formula_unit": 0.7}, "list_of_orders": [{"order": "parallel spins (0.1 μB on Ti)", "energy_meV_per_magnetic_atom": 0}, {"order": "spins opposed in none of the Mn–Mn pairs at 3.88 Å, all at 6.71 Å and none at 7.55 Å (0.2 μB on Ti)", "energy_meV_per_magnetic_atom": 1.5}, {"order": "spins opposed in none of the Mn–Mn pairs at 3.88 Å, none at 6.71 Å and half at 7.55 Å (0.2 μB on Ti)", "energy_meV_per_magnetic_atom": 5.0}, {"order": "spins opposed in none of the Mn–Mn pairs at 3.88 Å, all at 6.71 Å and all at 7.55 Å (0.1 μB on Ti)", "energy_meV_per_magnetic_atom": 5.5}, {"order": "spins opposed in all of the Mn–Mn pairs at 3.88 Å, all at 6.71 Å and half at 7.55 Å (0.3 μB on Ti)", "energy_meV_per_magnetic_atom": 6.3}, {"order": "the ground state's order (spins opposed in all of the Mn–Mn pairs at 3.88 Å, none at 6.71 Å and half at 7.55 Å)", "energy_meV_per_magnetic_atom": 6.9}]}, "ground_state": {"method": "r²SCAN", "program": "dft", "energy_above_hull_meV_per_atom": 79}, "notes_on_the_results": {"notes": ["By their coarse meshes of k-points, the list's energies can be several meV off.", "The crystal's relaxation began in space group Cm with 7 atoms in the primitive cell, and didn't keep that symmetry.", "The magnetic order is undecided, since the lowest states are too close to rank with confidence. One of them has a net moment of 4.2 μB per formula unit, and the values are for another. Spins are opposed in all of the Mn2–Ti2 pairs at 3.23 Å and in none of the Mn1–Ti1 pairs at 3.35 Å.", "This is the lowest state found from seven collinear starts. The list's distances and energies, per Mn or Ti atom, are from rougher runs with fewer k-points, on the structure relaxed from parallel spins. With the two compared states relaxed and with the full k-points, this state lies 2.9 meV per Mn or Ti atom below parallel spins. The list leaves out further states, from +8.6 up."]}}